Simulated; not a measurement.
{"material": "Hf0.5Zr0.5O2 with La on 6.25% of the cation sites, Ge on 3.12% of the cation sites and compensating vacancies on 1.56% of the O sites, stress-free", "wanted": "its permittivity, stiffness and piezoelectric constants", "series": ["Hf0.5Zr0.5O2 with 2 X on cation sites, 1 Ge on cation sites and 1 anion vacancy, in a cell of 32 formula units, stress-free: the element X changes", "Hf0.5Zr0.5O2 with 2 La on cation sites, 1 X on cation sites and 1 anion vacancy, in a cell of 32 formula units, stress-free: the element X changes", "Fluorite oxides with 2 La on cation sites, 1 Ge on cation sites and 1 anion vacancy, in a cell of 32 formula units, stress-free: the host changes", "Hf0.5Zr0.5O2 with 2n La on cation sites, n Ge on cation sites and n anion vacancies, in a cell of 32 formula units, stress-free: the number n changes"], "method": "Plane-wave PAW DFT in our DFT code, at 0 K, in a neutral periodic cell of 32 formula units, Zr15Hf14La2GeO63, with a smooth cutoff centred at 570 eV (510 in HSE06). Structures were searched with the learned potential PET-MAD, and relaxed on the forces of r²SCAN+rVV10. The cations are in one fixed quasi-random arrangement. Vacancies and guest anions are on the lowest sites that a search of each stress-free phase found. The search for the tetragonal phase leans against forms in which Hf and Zr lose their eighth bond, so such a form can lie lower. The cell's edges are relaxed and its angles held, but for the monoclinic one. Values in r²SCAN, PBEsol, LDA and HSE06 are each relaxed again in that functional, on its own lattice. Gaps are between the last filled and the first empty level on four k-points that include Γ, after a search for lower electronic states. Optical permittivities and Born charges are by perturbation theory, on k-points that our DFT code refines. The ions' harmonic response, the stiffness and the Berry phases are by finite differences on the k-point (¼, ¼, ¼), and in HSE06 on those four points.", "definitions": "Permittivities are relative and at fixed strain, stiffnesses are at fixed field, and piezoelectric constants are the proper ones. All are those of one domain, with no part from moving walls, hopping defects or a change of phase. Axes 1, 2 and 3 are x, y and z, which lie along or near each cell's a, b and c. In the polar phase a is the long axis, and c points along the polarisation as counted from the fluorite structure. The tetragonal phase has a cell like the fluorite's, and its fourfold axis is that of its largest shift, which is usually a. d33f is along c, with the plane across it clamped. A mean is a third of the trace. The effective polar frequency is that at which one vibration with all the Born charges' strength would give the ions' part of the permittivity. The shifts are means along axis 3, for a field or a strain along it, and linearity is tested only there. Coordinations are Hoppe's effective ones.", "known_errors": ["Mean errors of r²SCAN+rVV10 against measurements at room temperature, with marks that were set beforehand: monoclinic and polar fluorites' static permittivity, 17% on 4 values (mark 25%); bulk yttria-stabilised zirconia's static permittivity, 21% on 4 values (mark 20%) and 44% on 1 change with doping, which misses; doped tetragonal and cubic films' static permittivity, 41% on 6 values (mark 25%), which misses; yttria-stabilised zirconia's optical permittivity, 9% on 1 value (mark 10%).", "For HfO2 and its alloys alone, the sizes were off by these amounts: static permittivity −31 to +145% (8 values).", "For ZrO2 and its alloys alone, the sizes were off by these amounts: static permittivity −11 to +27% (6 values); optical permittivity +9% (1 value).", "Laboratories differ by up to about half on these permittivities. Stiffnesses, piezoelectric constants, strained films and uncompensated vacancies weren't checked against measurements.", "Against denser k-meshes, in one or two doped cells, the semilocal permittivities, stiffnesses and e33 moved by 0.2% at most, and the shears' e by under 2%, but the one k-point splits tetragonal HfO2's two equal principal values by up to 6%.", "In 16 polar cells VASP, along our DFT code's patterns of shifts, differed on average by 2.9% in the ions' part of ε33, 3.7% in e33 and 0.6% in C33.", "In 3 doped hafnias, the standard deviation between two or three quasi-random arrangements was 0 to 2% in the monoclinic phase's mean static permittivity, 1 to 5% in the polar one's, 18 to 39% in the tetragonal one's and 7 to 43% in e33.", "In 5 doped zirconias, the standard deviation between two or three quasi-random arrangements was 0 to 1% in the monoclinic phase's mean static permittivity, 1 to 10% in the polar one's, 2 to 7% in the tetragonal one's and 3 to 32% in e33."], "phases": {"polar orthorhombic (Pca2₁)": {"mean_static_permittivity": {"r²SCAN+rVV10": 24.0, "r²SCAN": 24.9, "PBEsol": 25.5, "LDA": 24.2, "HSE06": 24.1}, "static_permittivity_11_22_33": {"r²SCAN+rVV10": [20.3, 25.9, 25.9], "r²SCAN": [20.8, 27.1, 26.7], "PBEsol": [21.5, 27.8, 27.1], "LDA": [20.4, 26.0, 26.1], "HSE06": [20.1, 26.0, 26.1]}, "mean_optical_permittivity": {"r²SCAN+rVV10": 4.81, "r²SCAN": 4.79, "PBEsol": 5.24, "LDA": 5.25, "HSE06": 4.47}, "e33_C_per_m2": {"r²SCAN+rVV10": -1.24, "r²SCAN": -1.13, "PBEsol": -1.16, "LDA": -1.33, "HSE06": -1.13}, "e31_C_per_m2": {"r²SCAN+rVV10": -1.22, "r²SCAN": -1.56, "PBEsol": -1.13, "LDA": -0.65, "HSE06": -1.71}, "e32_C_per_m2": {"r²SCAN+rVV10": -1.29, "r²SCAN": -1.31, "PBEsol": -1.23, "LDA": -1.18, "HSE06": -1.3}, "e15_C_per_m2": {"r²SCAN+rVV10": -0.11, "r²SCAN": -0.18, "PBEsol": -0.09, "LDA": 0.02, "HSE06": -0.21}, "e24_C_per_m2": {"r²SCAN+rVV10": 0.73, "r²SCAN": 0.71, "PBEsol": 0.77, "LDA": 0.84, "HSE06": 0.61}, "d33_pm_per_V": {"r²SCAN+rVV10": -2.1, "r²SCAN": -1.4, "PBEsol": -2.0, "LDA": -3.0, "HSE06": -1.3}, "d31_pm_per_V": {"r²SCAN+rVV10": -2.0, "r²SCAN": -3.8, "PBEsol": -1.8, "LDA": 0.4, "HSE06": -4.6}, "d32_pm_per_V": {"r²SCAN+rVV10": -2.0, "r²SCAN": -1.8, "PBEsol": -2.0, "LDA": -2.2, "HSE06": -1.5}, "d15_pm_per_V": {"r²SCAN+rVV10": -1.3, "r²SCAN": -2.5, "PBEsol": -1.1, "LDA": 0.4, "HSE06": -3.0}, "d24_pm_per_V": {"r²SCAN+rVV10": 9.7, "r²SCAN": 9.7, "PBEsol": 11.1, "LDA": 11.4, "HSE06": 8.3}, "d33f_pm_per_V": {"r²SCAN+rVV10": -3.45, "r²SCAN": -3.14, "PBEsol": -3.32, "LDA": -3.65, "HSE06": -3.05}, "C11_C22_C33_GPa": {"r²SCAN+rVV10": [328, 369, 368], "r²SCAN": [304, 365, 368], "PBEsol": [317, 356, 356], "LDA": [350, 377, 372], "HSE06": [295, 374, 376]}, "C23_C13_C12_GPa": {"r²SCAN+rVV10": [130, 114, 135], "r²SCAN": [127, 104, 123], "PBEsol": [127, 113, 132], "LDA": [137, 130, 151], "HSE06": [128, 98, 118]}, "C44_C55_C66_GPa": {"r²SCAN+rVV10": [79, 73, 106], "r²SCAN": [78, 66, 102], "PBEsol": [74, 67, 101], "LDA": [77, 75, 109], "HSE06": [80, 63, 101]}, "Hill_bulk_and_shear_moduli_GPa": {"r²SCAN+rVV10": [202, 95], "r²SCAN": [193, 92], "PBEsol": [196, 90], "LDA": [215, 95], "HSE06": [191, 92]}, "gap_eV": {"r²SCAN+rVV10": 3.75, "r²SCAN": 3.79, "PBEsol": 3.16, "LDA": 3.17, "HSE06": 5.0}, "lattice_constants_A": {"r²SCAN+rVV10": [5.285, 5.087, 5.114], "r²SCAN": [5.303, 5.098, 5.128], "PBEsol": [5.274, 5.08, 5.107], "LDA": [5.224, 5.043, 5.066], "HSE06": [5.295, 5.092, 5.121]}, "what_explains_them_in_r²SCAN+rVV10": {"volume_per_cation_site_A3": 34.37, "density_g_per_cm3": 7.891, "by_element": {"La": {"coordination": 6.9, "bond_A": 2.391, "bader_charge_e": 2.15, "mean_born_charge_e": 4.31, "shift_against_O_pm_per_MV_per_cm": 1.08, "shift_against_O_pm_per_percent_of_strain": -1.91}, "Hf": {"coordination": 6.5, "bond_A": 2.127, "bader_charge_e": 2.72, "mean_born_charge_e": 5.21, "shift_against_O_pm_per_MV_per_cm": 0.89, "shift_against_O_pm_per_percent_of_strain": -0.88}, "Zr": {"coordination": 6.6, "bond_A": 2.145, "bader_charge_e": 2.69, "mean_born_charge_e": 5.31, "shift_against_O_pm_per_MV_per_cm": 0.92, "shift_against_O_pm_per_percent_of_strain": -0.9}, "Ge": {"coordination": 4.9, "bond_A": 1.863, "bader_charge_e": 2.45, "mean_born_charge_e": 3.87, "shift_against_O_pm_per_MV_per_cm": 0.75, "shift_against_O_pm_per_percent_of_strain": -1.1}, "O": {"coordination": 3.2, "bond_A": 2.127, "bader_charge_e": -1.35, "mean_born_charge_e": -2.62}}, "largest_shear_stress_that_the_held_shape_leaves_GPa": 1.6, "anions'_mean_polar_shift_A": 0.243, "vacancies'_and_guest_anions'_sites": [{"what": "anion vacancy", "bonded_sites": ["Ge", "Hf", "Zr"], "nearest_dopant_A": 2.0}], "effective_polar_frequency_per_cm": 292, "ions'_part_of_the_permittivity_33": {"linear": 21.1, "between fields of ±1 MV/cm": 21.1}, "with_the_ions_clamped": {"e33_C_per_m2": 0.56, "C33_GPa": 424}, "ions'_part_of_e33_C_per_m2": {"linear": -1.8, "between strains of ±0.5%": -1.8}}}, "tetragonal (P4₂/nmc)": {"mean_static_permittivity": {"r²SCAN+rVV10": 39.8, "r²SCAN": 46.0, "PBEsol": 40.7, "LDA": 35.1, "HSE06": 41.5}, "static_permittivity's_principal_values": {"r²SCAN+rVV10": [22.2, 44.1, 52.9], "r²SCAN": [21.8, 49.2, 67.0], "PBEsol": [23.6, 45.7, 52.8], "LDA": [23.6, 39.2, 42.5], "HSE06": [21.8, 44.1, 58.5]}, "mean_optical_permittivity": {"r²SCAN+rVV10": 4.87, "r²SCAN": 4.84, "PBEsol": 5.3, "LDA": 5.32, "HSE06": 4.53}, "Hill_bulk_and_shear_moduli_GPa": {"r²SCAN+rVV10": [200, 66]}, "gap_eV": {"r²SCAN+rVV10": 4.64, "r²SCAN": 4.65, "PBEsol": 4.12, "LDA": 4.14, "HSE06": 5.82}, "lattice_constants_A": {"r²SCAN+rVV10": [5.108, 5.187, 5.108], "r²SCAN": [5.119, 5.21, 5.12], "PBEsol": [5.102, 5.172, 5.099], "LDA": [5.061, 5.115, 5.059], "HSE06": [5.113, 5.194, 5.111]}, "share_of_Hf_and_Zr_with_eight_bonds_of_those_that_vacancies_allow": {"r²SCAN+rVV10": 0.91, "r²SCAN": 0.83, "PBEsol": 0.83, "LDA": 0.91, "HSE06": 0.83}, "what_explains_them_in_r²SCAN+rVV10": {"volume_per_cation_site_A3": 33.84, "density_g_per_cm3": 8.014, "by_element": {"La": {"coordination": 7.8, "bond_A": 2.428, "bader_charge_e": 2.16, "mean_born_charge_e": 4.25, "shift_against_O_pm_per_MV_per_cm": 1.57}, "Hf": {"coordination": 6.7, "bond_A": 2.142, "bader_charge_e": 2.73, "mean_born_charge_e": 5.27, "shift_against_O_pm_per_MV_per_cm": 1.75}, "Zr": {"coordination": 6.5, "bond_A": 2.144, "bader_charge_e": 2.69, "mean_born_charge_e": 5.36, "shift_against_O_pm_per_MV_per_cm": 2.02}, "Ge": {"coordination": 4.0, "bond_A": 1.784, "bader_charge_e": 2.5, "mean_born_charge_e": 3.82, "shift_against_O_pm_per_MV_per_cm": 0.66}, "O": {"coordination": 3.2, "bond_A": 2.13, "bader_charge_e": -1.36, "mean_born_charge_e": -2.64}}, "largest_shear_stress_that_the_held_shape_leaves_GPa": 0.8, "anions'_mean_tetragonal_shift_along_a_b_c_A": [0.09, 0.24, 0.08], "vacancies'_and_guest_anions'_sites": [{"what": "anion vacancy", "bonded_sites": ["Hf", "Hf", "Hf", "Hf"], "nearest_dopant_A": 4.3}], "effective_polar_frequency_per_cm": 218, "ions'_part_of_the_permittivity_33": {"linear": 44.9, "between fields of ±1 MV/cm": 45.2}}}, "monoclinic (P2₁/c)": {"mean_static_permittivity": {"r²SCAN+rVV10": 19.7, "r²SCAN": 20.3, "PBEsol": 20.5, "LDA": 19.3, "HSE06": 19.5}, "static_permittivity's_principal_values": {"r²SCAN+rVV10": [16.5, 20.6, 21.9], "r²SCAN": [17.0, 21.2, 22.6], "PBEsol": [17.3, 21.4, 23.0], "LDA": [16.2, 20.2, 21.6], "HSE06": [16.7, 20.3, 21.6]}, "mean_optical_permittivity": {"r²SCAN+rVV10": 4.7, "r²SCAN": 4.67, "PBEsol": 5.1, "LDA": 5.11, "HSE06": 4.36}, "Hill_bulk_and_shear_moduli_GPa": {"r²SCAN+rVV10": [169, 84]}, "gap_eV": {"r²SCAN+rVV10": 3.9, "r²SCAN": 3.96, "PBEsol": 3.44, "LDA": 3.39, "HSE06": 5.08}, "lattice_constants_A": {"r²SCAN+rVV10": [5.32, 5.141, 5.206], "r²SCAN": [5.355, 5.163, 5.204], "PBEsol": [5.322, 5.141, 5.197], "LDA": [5.262, 5.096, 5.166], "HSE06": [5.351, 5.164, 5.191]}, "what_explains_them_in_r²SCAN+rVV10": {"angles_deg": [90.0, 90.0, 98.6], "volume_per_cation_site_A3": 35.2, "density_g_per_cm3": 7.703, "by_element": {"La": {"coordination": 6.2, "bond_A": 2.361, "bader_charge_e": 2.14, "mean_born_charge_e": 4.31, "shift_against_O_pm_per_MV_per_cm": 0.75}, "Hf": {"coordination": 6.5, "bond_A": 2.121, "bader_charge_e": 2.72, "mean_born_charge_e": 5.17, "shift_against_O_pm_per_MV_per_cm": 0.59}, "Zr": {"coordination": 6.6, "bond_A": 2.141, "bader_charge_e": 2.68, "mean_born_charge_e": 5.23, "shift_against_O_pm_per_MV_per_cm": 0.6}, "Ge": {"coordination": 5.8, "bond_A": 1.934, "bader_charge_e": 2.52, "mean_born_charge_e": 4.44, "shift_against_O_pm_per_MV_per_cm": 0.66}, "O": {"coordination": 3.3, "bond_A": 2.129, "bader_charge_e": -1.35, "mean_born_charge_e": -2.6}}, "largest_shear_stress_that_the_held_shape_leaves_GPa": 1.8, "vacancies'_and_guest_anions'_sites": [{"what": "anion vacancy", "bonded_sites": ["Hf", "La", "Zr"], "nearest_dopant_A": 2.1}], "effective_polar_frequency_per_cm": 328, "ions'_part_of_the_permittivity_33": {"linear": 15.8, "between fields of ±1 MV/cm": 15.8}}}}, "changes": {"from": "Hf0.5Zr0.5O2, stress-free", "the polar phase's mean static permittivity": {"r²SCAN+rVV10": 1.1, "r²SCAN": 1.3, "PBEsol": 1.3, "LDA": 1.5, "HSE06": 1.4, "methods_agree_on_the_sign": "yes"}, "the polar phase's e33, in C/m²": {"r²SCAN+rVV10": 0.28, "r²SCAN": 0.24, "PBEsol": 0.28, "LDA": 0.28, "HSE06": 0.22, "methods_agree_on_the_sign": "yes"}, "the polar phase's d33 with its plane clamped, in pm/V": {"r²SCAN+rVV10": 0.43, "r²SCAN": 0.34, "PBEsol": 0.5, "LDA": 0.51, "HSE06": 0.27, "methods_agree_on_the_sign": "yes"}, "the tetragonal phase's mean static permittivity": {"r²SCAN+rVV10": -20.4, "r²SCAN": -31.3, "PBEsol": -22.7, "LDA": -11.1, "HSE06": -21.4, "methods_agree_on_the_sign": "yes"}, "the monoclinic phase's mean static permittivity": {"r²SCAN+rVV10": 1.2, "r²SCAN": 1.5, "PBEsol": 1.1, "LDA": 0.8, "HSE06": 1.4, "methods_agree_on_the_sign": "yes"}}, "r²SCAN+rVV10_structure_of_the_polar_phase": {"cell_A": [[10.569, 0.0, 0.0], [0.0, 10.173, 0.0], [0.0, 0.0, 10.228]], "fractional_positions": {"La": "0.9892 0.9982 0.9992; 0.5022 0.5058 0.5060", "Hf": "0.9829 0.9900 0.5009; 0.0152 0.7581 0.2522; 0.9933 0.4956 0.4873; 0.0208 0.2516 0.7460; 0.7334 0.7608 0.5065; 0.7383 0.2514 0.4970; 0.4942 0.7668 0.7494; 0.5121 0.7614 0.2474; 0.4805 0.4908 0.0054; 0.5129 0.2569 0.7562; 0.2653 0.9903 0.2508; 0.2290 0.7515 0.9982; 0.2304 0.7619 0.4993; 0.2316 0.2644 0.0063", "Zr": "0.0102 0.7530 0.7470; 0.9786 0.4908 0.9984; 0.0163 0.2585 0.2532; 0.7600 0.9883 0.7492; 0.7641 0.9911 0.2565; 0.7366 0.7632 0.0162; 0.7630 0.4887 0.2525; 0.7262 0.2616 0.9993; 0.4802 0.9944 0.0004; 0.4859 0.0001 0.4996; 0.5131 0.2572 0.2527; 0.2586 0.9919 0.7499; 0.2640 0.4890 0.7523; 0.2651 0.4917 0.2508; 0.2401 0.2586 0.5001", "Ge": "0.8067 0.4664 0.7140", "O": "0.8523 0.8432 0.8696; 0.8793 0.8514 0.6237; 0.8675 0.8531 0.3798; 0.8724 0.8453 0.1365; 0.8991 0.5860 0.8087; 0.8210 0.5779 0.5643; 0.9302 0.5902 0.3178; 0.8103 0.5883 0.0690; 0.8545 0.3536 0.8580; 0.9025 0.3543 0.6140; 0.8680 0.3541 0.3723; 0.8822 0.3590 0.1198; 0.9221 0.0927 0.7974; 0.8151 0.0849 0.5642; 0.9331 0.0893 0.3242; 0.8030 0.1010 0.0871; 0.6089 0.8639 0.8770; 0.6267 0.9077 0.6235; 0.6141 0.8832 0.3798; 0.6308 0.8971 0.1289; 0.6046 0.6659 0.6273; 0.6716 0.6474 0.3425; 0.5703 0.6568 0.0753; 0.5956 0.3801 0.8886; 0.6668 0.3819 0.6511; 0.6280 0.3791 0.3728; 0.6296 0.3939 0.1297; 0.6705 0.1423 0.8338; 0.5661 0.1710 0.5729; 0.6738 0.1463 0.3339; 0.5584 0.1590 0.0765; 0.3542 0.8582 0.8756; 0.3808 0.8632 0.6223; 0.3628 0.8551 0.3747; 0.3866 0.8570 0.1232; 0.4366 0.5966 0.8319; 0.3173 0.6129 0.5939; 0.4233 0.5989 0.3059; 0.3123 0.5902 0.0690; 0.3563 0.3593 0.8790; 0.3827 0.3512 0.6347; 0.3651 0.3534 0.3718; 0.3800 0.3551 0.1260; 0.4268 0.0897 0.8221; 0.3176 0.0913 0.5726; 0.4307 0.0879 0.3209; 0.3114 0.0896 0.0723; 0.1181 0.8767 0.8629; 0.1285 0.8914 0.6218; 0.1132 0.8946 0.3750; 0.1440 0.8769 0.1334; 0.1633 0.6406 0.8318; 0.0653 0.6574 0.5728; 0.1737 0.6530 0.3326; 0.0560 0.6608 0.0697; 0.1062 0.3854 0.8752; 0.1401 0.3938 0.6232; 0.1187 0.3906 0.3742; 0.1315 0.4067 0.1242; 0.1734 0.1496 0.8346; 0.0716 0.1549 0.5729; 0.1826 0.1553 0.3236; 0.0724 0.1792 0.0832"}}, "run_times": ["one phase's search with PET-MAD, and its r²SCAN+rVV10 relaxations in our DFT code, 6 runs (95 atoms): 786 to 1,935 s each on 8 vCPUs (AMD EPYC).", "r²SCAN+rVV10 relaxations and responses to fields and strains, for 3 phases, in our DFT code (95 atoms): 4,194 s on 16 vCPUs (AMD EPYC).", "the phases relaxed again in r²SCAN, in our DFT code, with steps from PET-MAD (95 atoms): 195 s on 8 vCPUs (AMD EPYC).", "r²SCAN relaxations and responses to fields and strains, for 3 phases, in our DFT code (95 atoms): 3,197 s on 16 vCPUs (AMD EPYC).", "the phases relaxed again in PBEsol, in our DFT code, with steps from PET-MAD (95 atoms): 143 s on 8 vCPUs (AMD EPYC).", "PBEsol relaxations and responses to fields and strains, for 3 phases, in our DFT code (95 atoms): 1,627 s on 16 vCPUs (AMD EPYC).", "the phases relaxed again in LDA, in our DFT code, with steps from PET-MAD (95 atoms): 217 s on 8 vCPUs (AMD EPYC).", "LDA relaxations and responses to fields and strains, for 3 phases, in our DFT code (95 atoms): 1,409 s on 16 vCPUs (Intel Xeon).", "HSE06 relaxations and responses to fields and strains, for 3 phases, in our DFT code (95 atoms): 543 s on one H200."]}